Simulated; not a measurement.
{"property": "how strain changes a point defect's energies", "host": "fcc Rh", "formula": "Rh", "defect": "Sc on a site of Rh", "symbol": "Sc_Rh", "method": "Plane-wave PAW DFT, in a supercell of 108 sites with 6×6×6 k-points, Methfessel–Paxton smearing of 0.2 eV and the defect's own symmetry, at 0 K and without vibrations, dispersion or spin–orbit coupling. It started on that site and was rattled and relaxed, and no other site was searched. PBEsol relaxed the atoms to 0.005 eV/Å without strain, and to 0.01 at each strain of the series. r²SCAN and RPBE each moved the atoms again, without strain. Each method has its own lattice and elastic constants, and its cutoff's middle is 390 eV in PBEsol, 450 eV in r²SCAN and 390 eV in RPBE. Each relaxed cell was searched for lower electronic states of that symmetry. A strained one starts from the unstrained structure and magnetic order, so another form may come lower under strain. Dipoles come from the stress less the perfect supercell's, averaged over the defect's own symmetry.", "known_error": "On about 4×4×4 k-points the main method (PBEsol, or RPBE in Fe, Co and Ni) missed 63 measured volumes of solutes and vacancies in elemental metals by just over 25% of their mean size on average, with every clear sign right, which narrowly fails a mark that was set beforehand. It was worst in iron and for both vacancies that were checked, whose contractions came out about twice the measured ones. No compound was checked. The series' departures from straight lines depend on the k-mesh, and are unsure.", "definitions": "Strain and stress are positive in tension. The conventional cell's a lies along x and its b in the plane of x and y, and tensors are listed as xx, yy, zz, yz, xz and xy. The elastic dipole is minus the formation energy's slope in the strain, with the atoms' chemical potentials fixed. The relaxation volume is that energy's slope in the pressure, where 1 Å³ is 6.24 meV/GPa. It's the crystal's change of volume at a fixed number of sites. An atom's listed neighbours are only its nearest, and may leave out bonds that are over about a tenth longer. Under biaxial strain the crystal is a film on the named plane with a free face, and under uniaxial stress a bar along the named direction with free sides, both by linear elasticity.", "notes": [], "host_crystal": {"space_group": "Fm-3m", "a_b_c_Å": {"PBEsol": [3.78, 3.78, 3.78], "r²SCAN": [3.8, 3.8, 3.8], "RPBE": [3.853, 3.853, 3.853]}, "volume_per_atom_Å3": {"PBEsol": 13.5, "r²SCAN": 13.72, "RPBE": 14.3}, "bulk_modulus_GPa": {"PBEsol": 296, "r²SCAN": 282, "RPBE": 239}, "elastic_constants_in_PBEsol_GPa": {"C11": 473, "C12": 208, "C44": 214}}, "structure_in_PBEsol": {"point_group_within_0.04_Å": "m-3m", "in_words": "One Sc has 12 Rh at 2.70 Å, and lies on a site of Rh, which in the perfect crystal has 12 neighbours at a mean 2.67 Å.", "nearest_atoms_Å": ["Sc 0.00 0.00 0.00", "Rh 1.91 1.91 0.00", "Rh 1.91 0.00 1.91", "Rh 1.91 0.00 -1.91", "Rh -1.91 1.91 0.00", "Rh -1.91 -1.91 0.00", "Rh 0.00 -1.91 -1.91", "Rh -1.91 0.00 1.91", "Rh 0.00 1.91 1.91", "Rh 0.00 -1.91 1.91", "Rh 1.91 -1.91 0.00", "Rh -1.91 0.00 -1.91", "Rh 0.00 1.91 -1.91"]}, "Bader_charges_and_volumes_in_PBEsol": "Sc +1.45 e and 9.0 Å³", "elastic_dipole_eV": {"PBEsol": [7.1, 7.1, 7.1, 0.0, 0.0, 0.0], "r²SCAN": [7.4, 7.4, 7.4, 0.0, 0.0, 0.0], "RPBE": [6.8, 6.8, 6.8, 0.0, 0.0, 0.0]}, "relaxation_volume_Å3": {"PBEsol": 3.9, "r²SCAN": 4.2, "RPBE": 4.5}, "slopes_of_the_formation_energy": {"meV_per_%_of_biaxial_strain": {"(1 1 1)": {"PBEsol": -105, "r²SCAN": -107, "RPBE": -100}}, "meV_per_%_of_strain_under_uniaxial_stress": {"[1 0 0]": {"PBEsol": -28, "r²SCAN": -28, "RPBE": -27}}}, "agreement_of_the_methods": "Each of the defect's volumes and slopes has 3 methods. Of the 3 that aren't close to zero, they agree on every sign, and their range is a median 6% of the largest size.", "series_in_PBEsol": {"hydrostatic_pressure": {"volume_change_%": [-1.5, 0.0, 1.5], "pressure_GPa": [4.63, 0.0, -4.26], "defect": {"change_in_formation_energy_meV": [107, 0, -108], "mean_distance_from_Sc_to_its_12_nearest_Rh_Å": [2.682, 2.697, 2.712]}}, "biaxial_strain_on_(1 1 1)": {"strain_%": [-2.0, -1.0, 0.0, 1.0, 2.0], "stress_GPa": [-14.8, -6.96, 0.0, 6.14, 11.53], "volume_change_per_unit_strain": 1.47, "defect": {"change_in_formation_energy_meV": [201, 103, 0, -107, -218], "mean_distance_from_Sc_to_its_12_nearest_Rh_Å": [2.667, 2.682, 2.697, 2.713, 2.728]}}, "uniaxial_stress_along_[1 0 0]": {"strain_%": [-1.0, 0.0, 1.0], "stress_GPa": [-3.49, 0.0, 3.43], "volume_change_per_unit_strain": 0.39, "defect": {"change_in_formation_energy_meV": [26, 0, -30], "mean_distance_from_Sc_to_its_12_nearest_Rh_Å": [2.693, 2.697, 2.701]}}}, "run_times": ["PBEsol relaxation, in the DFT code (108 atoms): 33 s on 32 vCPUs (AMD EPYC).", "PBEsol relaxation and search for lower states of the perfect supercell, in the DFT code (108 atoms): 90 s on 32 vCPUs (AMD EPYC).", "PBEsol relaxation and search for lower states, in the DFT code (108 atoms): 199 s on 32 vCPUs (AMD EPYC).", "PBEsol relaxations and searches for lower states under strain of the perfect supercell, in the DFT code, 3 runs (108 atoms): 235 to 547 s each on 32 vCPUs (AMD EPYC).", "PBEsol relaxations and searches for lower states under strain, in the DFT code, 3 runs (108 atoms): 625 to 1,157 s each on 32 vCPUs (AMD EPYC, Intel Xeon).", "r²SCAN relaxation and search for lower states of the perfect supercell, in the DFT code (108 atoms): 166 s on 32 vCPUs (AMD EPYC).", "r²SCAN relaxation and search for lower states, in the DFT code (108 atoms): 395 s on 32 vCPUs (AMD EPYC).", "RPBE relaxation and search for lower states of the perfect supercell, in the DFT code (108 atoms): 82 s on 32 vCPUs (AMD EPYC).", "RPBE relaxation and search for lower states, in the DFT code (108 atoms): 272 s on 32 vCPUs (Intel Xeon)."]}